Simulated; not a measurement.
{"series": "the passivants of one O vacancy (at O250, a vacancy of O) in a stack of amorphous Al₂O₃ on amorphous InGaZn₄O₇, by the passivant", "what_changes": "the passivant", "about": "These values are gathered from the members' own records, and the series may have further members that aren't given here. A pair of members is compared in the methods that have both. The methods disagree on it if two put it in opposite orders, each by more than any stated margin, and it's otherwise too close to tell if one is within that margin. Signs are counted likewise. A percentage is null where the mean size is within the margin. Agreement between methods doesn't show that they're right.", "quantities": [{"quantity": "the binding energy against the free atoms or radicals, in eV, with the Fermi level at mid-gap in amorphous InGaZn₄O₇", "methods_and_checks": ["Plane-wave PAW DFT, with waves that fade out about a cutoff of 510 eV and end at 561, the one k-point (¼, ¼, ¼) and 0.01 eV of Gaussian smearing. The meta-GGA r²SCAN and the screened hybrid HSE06 each relaxed all the atoms, at a fixed lattice. The learned potential PET-MAD proposed the forms. Each defect is in its lowest held charge, and a group such as OH is whole unless a note says otherwise. A layer's band edges are calculated apart, in the same functional on a k-mesh, and lined up by the potential at its inner atoms. They are the bulk material's, and lack a thin layer's confinement, though a monolayer's are those of the lone sheet. A crystal's have r²SCAN's shift from spin–orbit coupling, which nothing else has, and a glass's lie in the tails of its bands. Against 10 measured activation energies of H₂'s reaction with dangling bonds and of the H's loss, with zero-point terms, HSE06 was 0.35 eV off on average (16% of their size). That missed our marks, but beat predicting no change between like cases. The others' mean misses were: HISS 0.36 eV (17%), r²SCAN 0.39 eV (18%). At the Si and Ge of a channel, its barriers counted from H₂ in the gas were on average 0.33 eV too low (21%), and its energies to free an H atom 0.48 eV too high (18%). Some of the measured barriers count from H₂ dissolved in the oxide, which could move that first error by 0.1 eV (6%) either way. Those are all in Si, SiGe, SiC or SiO₂, and no other material's, passivant's or step's energy was checked. r²SCAN's anharmonic X–H stretches were on average 2.6% from 12 measured ones, some of them on free surfaces. That failed our check, as it did no better between like cases than predicting no change. Against 10 measured levels of dangling bonds at Si and SiC under SiO₂, HSE06 was 0.58 eV off on average (28% of the gap). That failed our check, as it did no better between like cases than predicting no change. On Si its +1/0 levels were on average 0.31 eV too low (28%), and its 0/−1 levels 0.13 eV too high (12%). On SiC those of a C adatom over a second-layer C, which may not be the measured centre, were 2.01 eV too high (62%). Against 46 measured levels of main-group defects in bulk crystals, placed in the middle of such stacks' channels, HSE06 gave a value for 43, and was 0.13 eV off on average (7% of the gap). That missed our marks, but beat predicting no change between like cases. Against 24 measured levels of transition metals placed likewise, HSE06 was 0.18 eV off on average (13% of the gap). That passed our check. Against 9 measured levels in insulators, which are less surely assigned, HSE06 gave a value for 7, and was 0.54 eV off on average (8% of the insulator's calculated gap), mostly too low. That missed our marks, but beat predicting no change between like cases. Against 36 measured valence offsets at insulators, HSE06 was 0.73 eV off on average (36% of their size), mostly too low. That missed our marks, but beat predicting no change between like cases. HSE06's isotropic hyperfine couplings were a median of 22% from 9 measured ones. That missed our marks, but beat predicting no change between like cases."], "members": [{"member": "2 F", "note": "At mid-gap HSE06 has the charge +2 when bare, and 0 with the passivant. Bare: In r²SCAN charge +2 lies 0.43 eV lower, by its relaxation alone, once the defect has moved to a site nearby, which isn't counted here. Bare: In HSE06 these atoms have left their sites in the clean stack, by up to 1.8 Å: in charge +2, Al160. The energies and levels of such a charge include that rearrangement. With the passivant: In HSE06 these atoms have left their sites in the clean stack, by up to 1.8 Å: in charge 0, Al160. The energies and levels of such a charge include that rearrangement.", "HSE06": 6.38, "HISS": 6.35, "r²SCAN": 7.61}, {"member": "2 H", "note": "At mid-gap HSE06 has the charge +2 when bare, and +4 with the passivant. In HSE06's charge +4 the passivant has left the vacancy's neighbours, and bonds only to O214 and O73. That charge's energies and levels are those of the open vacancy with the passivant beside it. Bare: In r²SCAN charge +2 lies 0.51 eV lower, by its relaxation alone, once the defect has moved to a site nearby, which isn't counted here. Bare: In HSE06 these atoms have left their sites in the clean stack, by up to 1.8 Å: in charge +2, Al160. The energies and levels of such a charge include that rearrangement. With the passivant: In HSE06 these atoms have left their sites in the clean stack, by up to 2.1 Å: in charge +4, Al160 and O268; in charge +2, Al160 and Al171. The energies and levels of such a charge include that rearrangement.", "HSE06": 5.84, "HISS": 6.18, "r²SCAN": 5.25}, {"member": "F", "note": "At mid-gap HSE06 has the charge +2 when bare, and +1 with the passivant. Bare: In r²SCAN charge +2 lies 0.43 eV lower, by its relaxation alone, once the defect has moved to a site nearby, which isn't counted here. Bare: In HSE06 these atoms have left their sites in the clean stack, by up to 1.8 Å: in charge +2, Al160. The energies and levels of such a charge include that rearrangement. With the passivant: In HSE06 these atoms have left their sites in the clean stack, by up to 1.7 Å: in charge +1, Al174 and O243. The energies and levels of such a charge include that rearrangement.", "HSE06": 3.7, "HISS": 3.72, "r²SCAN": 4.38}, {"member": "H", "note": "At mid-gap HSE06 has the charge +2 when bare, and +3 with the passivant. In HSE06's charge +3 the passivant has left the vacancy's neighbours, and bonds only to O73. The vacancy has itself moved or spread, so that charge's energies and levels include a rearrangement. In HSE06's charge +1 the passivated vacancy has moved or spread, by the test that the bare one has. Such a charge's energies and levels include that rearrangement. Bare: In r²SCAN charge +2 lies 0.51 eV lower, by its relaxation alone, once the defect has moved to a site nearby, which isn't counted here. Bare: In HSE06 these atoms have left their sites in the clean stack, by up to 1.8 Å: in charge +2, Al160. The energies and levels of such a charge include that rearrangement. With the passivant: In HSE06 these atoms have left their sites in the clean stack, by up to 1.7 Å: in charge +3 and +1, O243. The energies and levels of such a charge include that rearrangement. With the passivant: In charge +3 the atoms ended in different forms in HSE06 and r²SCAN, so part of their difference is one of structure.", "HSE06": 3.61, "HISS": 3.7, "r²SCAN": 3.35}, {"member": "N", "note": "At mid-gap HSE06 has the charge +2 when bare, and +1 with the passivant. Bare: In r²SCAN charge +2 lies 0.55 eV lower, by its relaxation alone, once the defect has moved to a site nearby, which isn't counted here. Bare: In HSE06 these atoms have left their sites in the clean stack, by up to 1.8 Å: in charge +2, Al160. The energies and levels of such a charge include that rearrangement. With the passivant: In HSE06's charge +3 and +2 the stack has rebonded well beyond the defect, and an atom over 5 Å away has moved by over 1 Å. Its energy and levels include that rearrangement. ", "HSE06": 2.17, "r²SCAN": 2.59}]}, {"quantity": "the energy that passivation takes up, in eV, with atoms exchanged with their elements and the Fermi level at mid-gap in amorphous InGaZn₄O₇", "methods_and_checks": ["Plane-wave PAW DFT, with waves that fade out about a cutoff of 510 eV and end at 561, the one k-point (¼, ¼, ¼) and 0.01 eV of Gaussian smearing. The meta-GGA r²SCAN and the screened hybrid HSE06 each relaxed all the atoms, at a fixed lattice. The learned potential PET-MAD proposed the forms. Each defect is in its lowest held charge, and a group such as OH is whole unless a note says otherwise. A layer's band edges are calculated apart, in the same functional on a k-mesh, and lined up by the potential at its inner atoms. They are the bulk material's, and lack a thin layer's confinement, though a monolayer's are those of the lone sheet. A crystal's have r²SCAN's shift from spin–orbit coupling, which nothing else has, and a glass's lie in the tails of its bands. Against 10 measured activation energies of H₂'s reaction with dangling bonds and of the H's loss, with zero-point terms, HSE06 was 0.35 eV off on average (16% of their size). That missed our marks, but beat predicting no change between like cases. The others' mean misses were: HISS 0.36 eV (17%), r²SCAN 0.39 eV (18%). At the Si and Ge of a channel, its barriers counted from H₂ in the gas were on average 0.33 eV too low (21%), and its energies to free an H atom 0.48 eV too high (18%). Some of the measured barriers count from H₂ dissolved in the oxide, which could move that first error by 0.1 eV (6%) either way. Those are all in Si, SiGe, SiC or SiO₂, and no other material's, passivant's or step's energy was checked. r²SCAN's anharmonic X–H stretches were on average 2.6% from 12 measured ones, some of them on free surfaces. That failed our check, as it did no better between like cases than predicting no change. Against 10 measured levels of dangling bonds at Si and SiC under SiO₂, HSE06 was 0.58 eV off on average (28% of the gap). That failed our check, as it did no better between like cases than predicting no change. On Si its +1/0 levels were on average 0.31 eV too low (28%), and its 0/−1 levels 0.13 eV too high (12%). On SiC those of a C adatom over a second-layer C, which may not be the measured centre, were 2.01 eV too high (62%). Against 46 measured levels of main-group defects in bulk crystals, placed in the middle of such stacks' channels, HSE06 gave a value for 43, and was 0.13 eV off on average (7% of the gap). That missed our marks, but beat predicting no change between like cases. Against 24 measured levels of transition metals placed likewise, HSE06 was 0.18 eV off on average (13% of the gap). That passed our check. Against 9 measured levels in insulators, which are less surely assigned, HSE06 gave a value for 7, and was 0.54 eV off on average (8% of the insulator's calculated gap), mostly too low. That missed our marks, but beat predicting no change between like cases. Against 36 measured valence offsets at insulators, HSE06 was 0.73 eV off on average (36% of their size), mostly too low. That missed our marks, but beat predicting no change between like cases. HSE06's isotropic hyperfine couplings were a median of 22% from 9 measured ones. That missed our marks, but beat predicting no change between like cases."], "members": [{"member": "2 F", "note": "At mid-gap HSE06 has the charge +2 when bare, and 0 with the passivant. Bare: In r²SCAN charge +2 lies 0.43 eV lower, by its relaxation alone, once the defect has moved to a site nearby, which isn't counted here. Bare: In HSE06 these atoms have left their sites in the clean stack, by up to 1.8 Å: in charge +2, Al160. The energies and levels of such a charge include that rearrangement. With the passivant: In HSE06 these atoms have left their sites in the clean stack, by up to 1.8 Å: in charge 0, Al160. The energies and levels of such a charge include that rearrangement.", "HSE06": -4.83, "HISS": -5.05, "r²SCAN": -5.9}, {"member": "2 H", "note": "At mid-gap HSE06 has the charge +2 when bare, and +4 with the passivant. In HSE06's charge +4 the passivant has left the vacancy's neighbours, and bonds only to O214 and O73. That charge's energies and levels are those of the open vacancy with the passivant beside it. Bare: In r²SCAN charge +2 lies 0.51 eV lower, by its relaxation alone, once the defect has moved to a site nearby, which isn't counted here. Bare: In HSE06 these atoms have left their sites in the clean stack, by up to 1.8 Å: in charge +2, Al160. The energies and levels of such a charge include that rearrangement. With the passivant: In HSE06 these atoms have left their sites in the clean stack, by up to 2.1 Å: in charge +4, Al160 and O268; in charge +2, Al160 and Al171. The energies and levels of such a charge include that rearrangement.", "HSE06": -1.31, "HISS": -1.66, "r²SCAN": -0.58}, {"member": "F", "note": "At mid-gap HSE06 has the charge +2 when bare, and +1 with the passivant. Bare: In r²SCAN charge +2 lies 0.43 eV lower, by its relaxation alone, once the defect has moved to a site nearby, which isn't counted here. Bare: In HSE06 these atoms have left their sites in the clean stack, by up to 1.8 Å: in charge +2, Al160. The energies and levels of such a charge include that rearrangement. With the passivant: In HSE06 these atoms have left their sites in the clean stack, by up to 1.7 Å: in charge +1, Al174 and O243. The energies and levels of such a charge include that rearrangement.", "HSE06": -2.92, "HISS": -3.07, "r²SCAN": -3.52}, {"member": "H", "note": "At mid-gap HSE06 has the charge +2 when bare, and +3 with the passivant. In HSE06's charge +3 the passivant has left the vacancy's neighbours, and bonds only to O73. The vacancy has itself moved or spread, so that charge's energies and levels include a rearrangement. In HSE06's charge +1 the passivated vacancy has moved or spread, by the test that the bare one has. Such a charge's energies and levels include that rearrangement. Bare: In r²SCAN charge +2 lies 0.51 eV lower, by its relaxation alone, once the defect has moved to a site nearby, which isn't counted here. Bare: In HSE06 these atoms have left their sites in the clean stack, by up to 1.8 Å: in charge +2, Al160. The energies and levels of such a charge include that rearrangement. With the passivant: In HSE06 these atoms have left their sites in the clean stack, by up to 1.7 Å: in charge +3 and +1, O243. The energies and levels of such a charge include that rearrangement. With the passivant: In charge +3 the atoms ended in different forms in HSE06 and r²SCAN, so part of their difference is one of structure.", "HSE06": -1.35, "HISS": -1.44, "r²SCAN": -1.01}, {"member": "N", "note": "At mid-gap HSE06 has the charge +2 when bare, and +1 with the passivant. Bare: In r²SCAN charge +2 lies 0.55 eV lower, by its relaxation alone, once the defect has moved to a site nearby, which isn't counted here. Bare: In HSE06 these atoms have left their sites in the clean stack, by up to 1.8 Å: in charge +2, Al160. The energies and levels of such a charge include that rearrangement. With the passivant: In HSE06's charge +3 and +2 the stack has rebonded well beyond the defect, and an atom over 5 Å away has moved by over 1 Å. Its energy and levels include that rearrangement. ", "HSE06": 2.73, "r²SCAN": 2.2}]}, {"quantity": "the level +2/+1 with the passivant, in eV over the valence edge of amorphous InGaZn₄O₇", "methods_and_checks": ["Plane-wave PAW DFT, with waves that fade out about a cutoff of 510 eV and end at 561, the one k-point (¼, ¼, ¼) and 0.01 eV of Gaussian smearing. The meta-GGA r²SCAN and the screened hybrid HSE06 each relaxed all the atoms, at a fixed lattice. The learned potential PET-MAD proposed the forms. Each defect is in its lowest held charge, and a group such as OH is whole unless a note says otherwise. A layer's band edges are calculated apart, in the same functional on a k-mesh, and lined up by the potential at its inner atoms. They are the bulk material's, and lack a thin layer's confinement, though a monolayer's are those of the lone sheet. A crystal's have r²SCAN's shift from spin–orbit coupling, which nothing else has, and a glass's lie in the tails of its bands. Against 10 measured activation energies of H₂'s reaction with dangling bonds and of the H's loss, with zero-point terms, HSE06 was 0.35 eV off on average (16% of their size). That missed our marks, but beat predicting no change between like cases. The others' mean misses were: HISS 0.36 eV (17%), r²SCAN 0.39 eV (18%). At the Si and Ge of a channel, its barriers counted from H₂ in the gas were on average 0.33 eV too low (21%), and its energies to free an H atom 0.48 eV too high (18%). Some of the measured barriers count from H₂ dissolved in the oxide, which could move that first error by 0.1 eV (6%) either way. Those are all in Si, SiGe, SiC or SiO₂, and no other material's, passivant's or step's energy was checked. r²SCAN's anharmonic X–H stretches were on average 2.6% from 12 measured ones, some of them on free surfaces. That failed our check, as it did no better between like cases than predicting no change. Against 10 measured levels of dangling bonds at Si and SiC under SiO₂, HSE06 was 0.58 eV off on average (28% of the gap). That failed our check, as it did no better between like cases than predicting no change. On Si its +1/0 levels were on average 0.31 eV too low (28%), and its 0/−1 levels 0.13 eV too high (12%). On SiC those of a C adatom over a second-layer C, which may not be the measured centre, were 2.01 eV too high (62%). Against 46 measured levels of main-group defects in bulk crystals, placed in the middle of such stacks' channels, HSE06 gave a value for 43, and was 0.13 eV off on average (7% of the gap). That missed our marks, but beat predicting no change between like cases. Against 24 measured levels of transition metals placed likewise, HSE06 was 0.18 eV off on average (13% of the gap). That passed our check. Against 9 measured levels in insulators, which are less surely assigned, HSE06 gave a value for 7, and was 0.54 eV off on average (8% of the insulator's calculated gap), mostly too low. That missed our marks, but beat predicting no change between like cases. Against 36 measured valence offsets at insulators, HSE06 was 0.73 eV off on average (36% of their size), mostly too low. That missed our marks, but beat predicting no change between like cases. HSE06's isotropic hyperfine couplings were a median of 22% from 9 measured ones. That missed our marks, but beat predicting no change between like cases."], "members": [{"member": "2 H", "note": "In HSE06 these two charges are never the lowest together. In HSE06's charge +4 the passivant has left the vacancy's neighbours, and bonds only to O214 and O73. That charge's energies and levels are those of the open vacancy with the passivant beside it. Bare: In r²SCAN charge +2 lies 0.51 eV lower, by its relaxation alone, once the defect has moved to a site nearby, which isn't counted here. Bare: In HSE06 these atoms have left their sites in the clean stack, by up to 1.8 Å: in charge +2, Al160. The energies and levels of such a charge include that rearrangement. With the passivant: In HSE06 these atoms have left their sites in the clean stack, by up to 2.1 Å: in charge +4, Al160 and O268; in charge +2, Al160 and Al171. The energies and levels of such a charge include that rearrangement.", "HSE06": 6.12, "HISS": 7.12, "TASK": 4.86}, {"member": "N", "note": "In HSE06 these two charges are never the lowest together. Bare: In r²SCAN charge +2 lies 0.55 eV lower, by its relaxation alone, once the defect has moved to a site nearby, which isn't counted here. Bare: In HSE06 these atoms have left their sites in the clean stack, by up to 1.8 Å: in charge +2, Al160. The energies and levels of such a charge include that rearrangement. With the passivant: In HSE06's charge +3 and +2 the stack has rebonded well beyond the defect, and an atom over 5 Å away has moved by over 1 Å. Its energy and levels include that rearrangement. ", "r²SCAN": -0.34}]}, {"quantity": "the level +1/0 with the passivant, in eV over the valence edge of amorphous InGaZn₄O₇", "methods_and_checks": ["Plane-wave PAW DFT, with waves that fade out about a cutoff of 510 eV and end at 561, the one k-point (¼, ¼, ¼) and 0.01 eV of Gaussian smearing. The meta-GGA r²SCAN and the screened hybrid HSE06 each relaxed all the atoms, at a fixed lattice. The learned potential PET-MAD proposed the forms. Each defect is in its lowest held charge, and a group such as OH is whole unless a note says otherwise. A layer's band edges are calculated apart, in the same functional on a k-mesh, and lined up by the potential at its inner atoms. They are the bulk material's, and lack a thin layer's confinement, though a monolayer's are those of the lone sheet. A crystal's have r²SCAN's shift from spin–orbit coupling, which nothing else has, and a glass's lie in the tails of its bands. Against 10 measured activation energies of H₂'s reaction with dangling bonds and of the H's loss, with zero-point terms, HSE06 was 0.35 eV off on average (16% of their size). That missed our marks, but beat predicting no change between like cases. The others' mean misses were: HISS 0.36 eV (17%), r²SCAN 0.39 eV (18%). At the Si and Ge of a channel, its barriers counted from H₂ in the gas were on average 0.33 eV too low (21%), and its energies to free an H atom 0.48 eV too high (18%). Some of the measured barriers count from H₂ dissolved in the oxide, which could move that first error by 0.1 eV (6%) either way. Those are all in Si, SiGe, SiC or SiO₂, and no other material's, passivant's or step's energy was checked. r²SCAN's anharmonic X–H stretches were on average 2.6% from 12 measured ones, some of them on free surfaces. That failed our check, as it did no better between like cases than predicting no change. Against 10 measured levels of dangling bonds at Si and SiC under SiO₂, HSE06 was 0.58 eV off on average (28% of the gap). That failed our check, as it did no better between like cases than predicting no change. On Si its +1/0 levels were on average 0.31 eV too low (28%), and its 0/−1 levels 0.13 eV too high (12%). On SiC those of a C adatom over a second-layer C, which may not be the measured centre, were 2.01 eV too high (62%). Against 46 measured levels of main-group defects in bulk crystals, placed in the middle of such stacks' channels, HSE06 gave a value for 43, and was 0.13 eV off on average (7% of the gap). That missed our marks, but beat predicting no change between like cases. Against 24 measured levels of transition metals placed likewise, HSE06 was 0.18 eV off on average (13% of the gap). That passed our check. Against 9 measured levels in insulators, which are less surely assigned, HSE06 gave a value for 7, and was 0.54 eV off on average (8% of the insulator's calculated gap), mostly too low. That missed our marks, but beat predicting no change between like cases. Against 36 measured valence offsets at insulators, HSE06 was 0.73 eV off on average (36% of their size), mostly too low. That missed our marks, but beat predicting no change between like cases. HSE06's isotropic hyperfine couplings were a median of 22% from 9 measured ones. That missed our marks, but beat predicting no change between like cases."], "members": [{"member": "2 H", "note": "In HSE06 these two charges are never the lowest together. In HSE06's charge +4 the passivant has left the vacancy's neighbours, and bonds only to O214 and O73. That charge's energies and levels are those of the open vacancy with the passivant beside it. Bare: In r²SCAN charge +2 lies 0.51 eV lower, by its relaxation alone, once the defect has moved to a site nearby, which isn't counted here. Bare: In HSE06 these atoms have left their sites in the clean stack, by up to 1.8 Å: in charge +2, Al160. The energies and levels of such a charge include that rearrangement. With the passivant: In HSE06 these atoms have left their sites in the clean stack, by up to 2.1 Å: in charge +4, Al160 and O268; in charge +2, Al160 and Al171. The energies and levels of such a charge include that rearrangement.", "HSE06": 0.43, "HISS": 0.74, "TASK": -0.46}, {"member": "N", "note": "In HSE06 these two charges are never the lowest together. Bare: In r²SCAN charge +2 lies 0.55 eV lower, by its relaxation alone, once the defect has moved to a site nearby, which isn't counted here. Bare: In HSE06 these atoms have left their sites in the clean stack, by up to 1.8 Å: in charge +2, Al160. The energies and levels of such a charge include that rearrangement. With the passivant: In HSE06's charge +3 and +2 the stack has rebonded well beyond the defect, and an atom over 5 Å away has moved by over 1 Å. Its energy and levels include that rearrangement. ", "HSE06": 2.11, "HISS": 2.63, "TASK": 0.94, "r²SCAN": 1.05}], "agreement": {"margin": 0.05, "HISS against HSE06": {"on_each_member's_sign": {"agree": 2, "disagree": 0}, "on_each_pair's_order": {"agree": 1, "disagree": 0}, "mean_difference": 0.415, "mean_absolute_difference_as_percent_of_the_mean_size": 32.7, "mean_absolute_difference_in_changes_between_members_as_percent_of_their_mean_size": 12.5}, "TASK against HSE06": {"on_each_member's_sign": {"agree": 1, "disagree": 1}, "on_each_pair's_order": {"agree": 1, "disagree": 0}, "mean_difference": -1.03, "mean_absolute_difference_as_percent_of_the_mean_size": 81.1, "mean_absolute_difference_in_changes_between_members_as_percent_of_their_mean_size": 16.7}}}, {"quantity": "the level +3/+1 with the passivant, in eV over the valence edge of amorphous InGaZn₄O₇", "methods_and_checks": ["Plane-wave PAW DFT, with waves that fade out about a cutoff of 510 eV and end at 561, the one k-point (¼, ¼, ¼) and 0.01 eV of Gaussian smearing. The meta-GGA r²SCAN and the screened hybrid HSE06 each relaxed all the atoms, at a fixed lattice. The learned potential PET-MAD proposed the forms. Each defect is in its lowest held charge, and a group such as OH is whole unless a note says otherwise. A layer's band edges are calculated apart, in the same functional on a k-mesh, and lined up by the potential at its inner atoms. They are the bulk material's, and lack a thin layer's confinement, though a monolayer's are those of the lone sheet. A crystal's have r²SCAN's shift from spin–orbit coupling, which nothing else has, and a glass's lie in the tails of its bands. Against 10 measured activation energies of H₂'s reaction with dangling bonds and of the H's loss, with zero-point terms, HSE06 was 0.35 eV off on average (16% of their size). That missed our marks, but beat predicting no change between like cases. The others' mean misses were: HISS 0.36 eV (17%), r²SCAN 0.39 eV (18%). At the Si and Ge of a channel, its barriers counted from H₂ in the gas were on average 0.33 eV too low (21%), and its energies to free an H atom 0.48 eV too high (18%). Some of the measured barriers count from H₂ dissolved in the oxide, which could move that first error by 0.1 eV (6%) either way. Those are all in Si, SiGe, SiC or SiO₂, and no other material's, passivant's or step's energy was checked. r²SCAN's anharmonic X–H stretches were on average 2.6% from 12 measured ones, some of them on free surfaces. That failed our check, as it did no better between like cases than predicting no change. Against 10 measured levels of dangling bonds at Si and SiC under SiO₂, HSE06 was 0.58 eV off on average (28% of the gap). That failed our check, as it did no better between like cases than predicting no change. On Si its +1/0 levels were on average 0.31 eV too low (28%), and its 0/−1 levels 0.13 eV too high (12%). On SiC those of a C adatom over a second-layer C, which may not be the measured centre, were 2.01 eV too high (62%). Against 46 measured levels of main-group defects in bulk crystals, placed in the middle of such stacks' channels, HSE06 gave a value for 43, and was 0.13 eV off on average (7% of the gap). That missed our marks, but beat predicting no change between like cases. Against 24 measured levels of transition metals placed likewise, HSE06 was 0.18 eV off on average (13% of the gap). That passed our check. Against 9 measured levels in insulators, which are less surely assigned, HSE06 gave a value for 7, and was 0.54 eV off on average (8% of the insulator's calculated gap), mostly too low. That missed our marks, but beat predicting no change between like cases. Against 36 measured valence offsets at insulators, HSE06 was 0.73 eV off on average (36% of their size), mostly too low. That missed our marks, but beat predicting no change between like cases. HSE06's isotropic hyperfine couplings were a median of 22% from 9 measured ones. That missed our marks, but beat predicting no change between like cases."], "members": [{"member": "H", "note": "In HSE06's charge +3 the passivant has left the vacancy's neighbours, and bonds only to O73. The vacancy has itself moved or spread, so that charge's energies and levels include a rearrangement. In HSE06's charge +1 the passivated vacancy has moved or spread, by the test that the bare one has. Such a charge's energies and levels include that rearrangement. Bare: In r²SCAN charge +2 lies 0.51 eV lower, by its relaxation alone, once the defect has moved to a site nearby, which isn't counted here. Bare: In HSE06 these atoms have left their sites in the clean stack, by up to 1.8 Å: in charge +2, Al160. The energies and levels of such a charge include that rearrangement. With the passivant: In HSE06 these atoms have left their sites in the clean stack, by up to 1.7 Å: in charge +3 and +1, O243. The energies and levels of such a charge include that rearrangement. With the passivant: In charge +3 the atoms ended in different forms in HSE06 and r²SCAN, so part of their difference is one of structure.", "HSE06": 2.84, "HISS": 3.46, "TASK": 1.72, "r²SCAN": 1.89}, {"member": "N", "note": "Bare: In r²SCAN charge +2 lies 0.55 eV lower, by its relaxation alone, once the defect has moved to a site nearby, which isn't counted here. Bare: In HSE06 these atoms have left their sites in the clean stack, by up to 1.8 Å: in charge +2, Al160. The energies and levels of such a charge include that rearrangement. With the passivant: In HSE06's charge +3 and +2 the stack has rebonded well beyond the defect, and an atom over 5 Å away has moved by over 1 Å. Its energy and levels include that rearrangement. "}]}]}